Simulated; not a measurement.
{"formula": "LaCrO3", "space_group": "Pnma", "property": "refractive index and optical absorption", "method": {"name": "r²SCAN+U by independent particles, moved to HSE06's gap, without excitons, local fields, phonons or spin–orbit coupling", "program": "dft", "known_error": "We have no test on magnets, and in our tests on 54 other crystals with direct gaps over 1.2 eV, it missed the refractive index measured below the gap by 3% on average."}, "notes": ["In a magnet one shift for all transitions is crude, and those within an ion's own shell, which colour many such crystals, are missing. r²SCAN+U misplaces the f levels of La, so the transitions from or to them are unreliable.", "The onsets share the error of HSE06's gap. In our tests on 44 magnetic insulators of 3d metals, HSE06 missed the measured gap, mostly an edge of absorption, by 0.7 eV on average, and was usually too wide.", "Coordinates of k are in the reciprocal axes of the conventional cell.", "The remaining notes are on the crystal's structure and ground state.", "In our tests on oxides, the gap in r²SCAN with a U missed measured ones by 0.5 eV on average, and was about as often too wide as too narrow.", "r²SCAN+U can choose the wrong magnetic order, or give one to a crystal that really has none."], "structure": {"cell": {"a": 5.498, "b": 7.775, "c": 5.518}, "sites": [["La", "4c", 0.024, 0.25, 0.4949], ["Cr", "4a", 0, 0, 0], ["O", "4c", 0.4903, 0.25, 0.5688], ["O", "8d", 0.2222, 0.5367, 0.7225]], "relaxed_in": "r²SCAN+U (U = 1 eV on Cr)", "starting_structure": "a measured one from the Crystallography Open Database"}, "values": {"refractive_index_at_long_wavelengths": 2.17, "electronic_permittivity": 4.71, "refractive_index_at_589_nm": 2.22, "refractive_index_at_589_nm_by_polarisation": {"along a": 2.21, "along b": 2.21, "along c": 2.23}, "birefringence_at_long_wavelengths": 0.02, "birefringence_at_589_nm": 0.021, "abbe_number": 35, "onset_of_direct_absorption_at_1_per_μm_eV": 4.62, "onset_above_band_gap_eV": 0.22, "onset_of_direct_absorption_at_10_per_μm_eV": 5.22, "direct_absorption_at_589_nm_per_μm": 0, "efficiency_of_an_ideal_solar_cell_0.5_μm_thick_by_direct_absorption_percent": 0.0}, "ground_state": {"method": "r²SCAN+U", "program": "dft", "energy_above_hull_meV_per_atom": 0, "magnetic_order": "antiferromagnetic"}, "notes_on_the_results": {"notes": ["Every transition is moved up by 1.48 eV, which makes the least direct gap 4.43 eV, as in HSE06. The band gap in HSE06 is 4.40 eV, and without phonons nothing is absorbed between the two.", "The transition across r²SCAN+U's least direct gap, at the zone-boundary point k = (0.5, 0, 0.5), is forbidden or nearly so: its Kane energy 2|p|²/m is under 0.01 eV. The first transition at that point whose mean Kane energy is 1 eV or more lies 1.70 eV higher.", "The polarisations' onsets lie close together: their spread, from where one reaches 1 per μm to where all do, is 0.05 eV.", "Up to 11 eV, the mean ε₂, smoothed, has peaks of 4.0 at 6.1 eV, 7.4 at 7.5 eV, 6.8 at 9.0 eV and 6.5 at 10.1 eV."]}, "run_times": {"this_property": ["HSE06 single point with band energies (20 atoms, 32 k-points, bands at 3 k-points, spin-polarised): 3.5 min on 16 vCPUs (AMD EPYC).", "r²SCAN+U single point with independent-particle optics, 2 runs (20 atoms, 150 k-points, spin-polarised): 30 s (1 k-point for the optics, 98 empty bands) and 32 min (122 empty bands) on 16 vCPUs.", "Together these used 9.7 vCPU-hours."]}}